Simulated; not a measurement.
{"molecule": "Ta(NtBu)Br3", "what": "The cross section and rate for the ionisation of tribromo(tert-butylimido)tantalum by electrons, with its polarisability, in the gas", "formula": "C4H9Br3NTa", "ligands": {"NtBu": "tert-butylimido"}, "about": "Each species is calculated as one molecule in vacuum, in its lowest form found. Molecules are chosen to fill series, and some have never been made.", "series": ["The ions of M(NtBu)Br3, in the gas", "The ions of TaBr3X (X doubly bound), in the gas", "The ions of Ta(NtBu)X3, in the gas", "The ions of Ta(NtBu)Brₙ, in the gas"], "method": {"structure": "The lowest form found of the neutral, a singlet, from starts that the learned potential OrbMol-v2 proposed. It was relaxed in ωB97X-D3(BJ), in PySCF.", "cross_section": "The binary-encounter-Bethe (BEB) model of Kim and Rudd (Phys. Rev. A 50, 3954), a formula with no fitted constant, on the binding and kinetic energies of Hartree–Fock orbitals from PySCF 2.15.1. Those are in def2-TZVP. The level with the largest share (92%) of the orbital that ωB97X-D3(BJ)'s ion lacks is moved to ωB97M-V's vertical ionisation energy, as is any that lies above that, and the others keep Hartree–Fock's energies, which are often too deep. The rates depend strongly on those levels, so they're rougher than the peak. It's the total over all the ions that a collision gives, but leaves out excitation followed by autoionisation. Orbitals of like energies are listed together. Atoms beyond Ne have that basis uncontracted, and SBKJC core potentials, after Huo and Kim (Chem. Phys. Lett. 319, 576). Ionisation from those cores is left out.", "on_G₀W₀'s_levels": "The same sum, on ωB97X-D3(BJ)'s orbitals in that basis, with their binding energies from PySCF's G₀W₀ (density-fitted, by analytic continuation), and with no level moved. Each estimates a band of the photoelectron spectrum, without spin–orbit coupling, though beyond about 20 eV a real band often breaks up into satellites. Levels that DFT puts deeper than 40 eV only keep DFT's energies, and are marked so. A level's make-up is Löwdin's, in the free atoms' orbitals.", "dipole_and_polarisability": "ωB97M-V without its VV10 term, in PySCF, with all electrons in x2c-TZVPPall and diffuse functions. The polarisability is the electronic part alone, from the dipole in small static fields."}, "checks_against_measurements": ["On 1 measured peak cross section of a transition metal's compound, BEB on Hartree–Fock's levels is off by 0.30 Å² (2.0%), but that is too few to judge. BEB on G₀W₀'s levels is off by 9.7%.", "The rates, and the cross sections away from the peak, aren't checked.", "On 23 measured first photoelectron bands of transition metals' compounds (mostly closed shells), G₀W₀ is off by a mean of 0.25 eV (2.6%) and at most 0.7 eV, which passes the limit of 5% that was set beforehand. Their deeper levels aren't checked.", "On 16 measured polarisabilities (of hydrides, halides, three metallocenes and OsO4), ωB97M-V is off by a mean of 0.31 Å³ (3.6%), which passes the limit of 6% that was set beforehand, as do its trends. It had no case like this one, so this counts as unchecked."], "vertical_ionisation_energy_eV": {"ωB97M-V": 9.46, "PBE0-D3(BJ)": 9.16, "r²SCAN-D4": 8.96, "B2GP-PLYP-D3(BJ)": 9.57}, "Hartree–Fock_orbitals_[binding_eV,kinetic_eV,electrons]": [[10.6, 33.7, 4, "moved to the ionisation energy"], [11.4, 18.5, 2], [12.1, 20.4, 4], [12.2, 17.6, 2], [12.7, 21.5, 4], [13.3, 24.8, 4], [13.7, 30.4, 4], [14.1, 27.3, 4], [14.2, 31.6, 2], [15.2, 26.8, 4], [16.8, 27.2, 4], [17.4, 32.6, 2], [20.4, 42.3, 2], [25.7, 34.8, 4], [27.1, 47.0, 2], [28.1, 14.3, 6], [32.0, 43.5, 2], [51.8, 46.2, 6], [90.6, 35.9, 2], [305.9, 435.9, 8], [423.8, 602.0, 2]], "BEB_cross_section_Å²": {"10 eV": 0.155, "12 eV": 0.837, "15 eV": 3.92, "20 eV": 10.6, "30 eV": 19.3, "50 eV": 26.1, "70 eV": 27.3, "100 eV": 26.2, "200 eV": 20.4, "500 eV": 11.8, "1000 eV": 7.1}, "its_peak": {"eV": 70, "Å²": 27.3}, "BEB_rate_coefficient_for_Maxwellian_electrons_m³_per_s": {"kT = 2 eV": {"value": 6.3e-16, "with_the_methods'_highest_and_lowest_ionisation_energies": [6e-16, 7.5e-16]}, "kT = 3 eV": {"value": 5.4e-15, "with_the_methods'_highest_and_lowest_ionisation_energies": [5.3e-15, 6e-15]}, "kT = 5 eV": {"value": 3.7e-14, "with_the_methods'_highest_and_lowest_ionisation_energies": [3.6e-14, 3.9e-14]}, "kT = 10 eV": {"value": 1.9e-13, "with_the_methods'_highest_and_lowest_ionisation_energies": [1.9e-13, 2e-13]}}, "on_G₀W₀'s_levels": {"G₀W₀_levels_[binding_eV,kinetic_eV,electrons,make-up]": [[9.7, 35.0, 4, "42% Br 4p, 36% N 2p"], [10.7, 18.8, 2, "100% Br 4p"], [11.3, 21.0, 4, "81% Br 4p"], [11.4, 18.2, 2, "92% Br 4p"], [11.8, 22.9, 4, "58% Br 4p"], [12.5, 27.6, 8, "40% Br 4p, 24% C 2p"], [12.9, 38.0, 2, "40% C 2p, 22% H 1s"], [13.1, 20.5, 2, "73% Br 4p"], [13.4, 29.4, 2, "57% C 2p, 41% H 1s"], [14.2, 27.4, 4, "55% C 2p, 32% H 1s"], [15.5, 28.0, 4, "63% C 2p, 23% H 1s"], [15.9, 33.4, 2, "50% C 2p"], [18.1, 43.4, 2, "25% C 2p, 21% C 2s"], [22.6, 35.6, 4, "47% C 2s, 32% H 1s"], [23.2, 48.1, 2, "31% N 2s, 26% C 2s"], [23.7, 14.4, 6, "91% Br 4s"], [27.0, 43.7, 2, "44% C 2s, 25% N 2s"], [46.6, 46.1, 6, "97% Ta 5p", "DFT's"], [80.9, 36.4, 2, "97% Ta 5s", "DFT's"], [280.0, 435.5, 8, "99% C 1s", "DFT's"], [392.4, 601.3, 2, "100% N 1s", "DFT's"]], "BEB_cross_section_Å²": {"10 eV": 0.0686, "12 eV": 1.12, "15 eV": 5.46, "20 eV": 13.0, "30 eV": 22.8, "50 eV": 29.8, "70 eV": 30.8, "100 eV": 29.4, "200 eV": 22.6, "500 eV": 13.0, "1000 eV": 7.78}, "its_peak": {"eV": 67, "Å²": 30.8}, "BEB_rate_coefficient_for_Maxwellian_electrons_m³_per_s": {"kT = 2 eV": 8e-16, "kT = 3 eV": 6.9e-15, "kT = 5 eV": 4.6e-14, "kT = 10 eV": 2.3e-13}, "agreement": "Its first level, at 9.73 eV, is 2% above ωB97M-V's vertical ionisation energy without its spin–orbit shift. Its peak is 13% above that on Hartree–Fock's levels, and its rate at kT = 3 eV is 28% above theirs."}, "in_ωB97M-V": {"dipole_moment_D": 2.18, "mean_polarisability_Å³": 24.4}, "atoms_in_ωB97X-D3(BJ)_Å": "Ta 0.000 0.000 0.000; C 0.847 3.807 -0.487; C 0.817 2.967 0.796; C 2.202 2.921 1.451; C -0.234 3.504 1.776; N 0.445 1.615 0.437; H 1.575 3.393 -1.202; H 1.132 4.846 -0.257; H -0.144 3.813 -0.967; H 2.183 2.285 2.350; H 2.946 2.508 0.752; H 2.521 3.933 1.745; H 0.010 4.537 2.070; H -1.232 3.498 1.313; H -0.270 2.881 2.683; Br 1.727 -1.461 0.907; Br -0.077 -0.061 -2.435; Br -2.183 -0.412 1.003", "run_times": ["ωB97X-D3(BJ) relaxations of a neutral species, with its vibrations, and its single points in four functionals and with spin–orbit coupling, and its ions at that structure, its Hartree–Fock orbitals and its dipole in small fields, in PySCF (18 atoms): 2,171 s on 16 vCPUs (AMD EPYC).", "ωB97X-D3(BJ) single points of a neutral and its cation, with the neutral's Hartree–Fock orbitals and G0W0 levels, in PySCF (18 atoms): 875 s on 16 vCPUs (AMD EPYC)."]}